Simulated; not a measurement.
{"formula": "Hf5Si4", "space_group": "P4_12_12", "property": "lattice thermal conductivity", "of": {"temperature_K": 600}, "method": {"name": "the phonons' Boltzmann equation with three-phonon, four-phonon and isotope scattering but none by electrons, and wave-like tunnelling between branches, on forces from r²SCAN", "program": "The DFT code, phono3py 4.13 and FourPhonon 1.3, with our own scripts for the force constants", "known_error": "In our test on six metals, against the lattice's part in published calculations that have the electrons' scattering, three came within 15% and three were about 2 to 4 times too high, and four carbides and nitrides that we checked for their high values were 4 to 9 times too high."}, "notes": ["The conductivity is a mean over directions, for the perfect lattice as it is at 0 K, whether or not that survives to this temperature.", "The force constants were fitted to the forces in 40 randomly displaced supercells, without the long-range forces of Born charges, which need a gap.", "In r²SCAN the crystal has no gap, or one of under 0.1 eV. Heat that electrons carry, which is most of a good metal's, is left out, and so is their scattering of phonons. In our test, InAs, InSb and black phosphorus, whose calculated gaps are under 0.1 eV, came within 13% of their measured conductivities. Cu, TiC and θ-TaN came within 15% of the lattice's part in published calculations that have that scattering, but W was 4 times as high. Al was about 2 to 3.5 times as high as published even without it. TiN, HfN, TaC and NbC, which were checked for their high values, were 4 to 9 times as high as published lattice parts.", "The strongest bonds set the cubic forces' share, which says little of a loosely held atom.", "The carriers' medians are weighted by the heat that each mode carries, and that of the free path needn't be the product of the other two. These medians follow whichever modes still carry the heat, so more scattering can raise them.", "Branches are counted from the lowest at each wavevector.", "The phonons' mesh has 147 wavevectors, and a listed mode's share of the heat is that of all its equivalent wavevectors together. The modes nearest Γ also stand for the longer waves that the mesh misses, so their shares, and those of the lowest frequencies, depend on the mesh.", "Tunnelling between branches is in the conductivity, and is left out of the shares of the heat and of the medians.", "The grains' walls are taken to scatter every phonon. The values by axis within one grain have the bulk crystal's tunnelling.", "An element's sites are numbered in the order in which the structure lists them.", "The heat capacity and the diffusivity too are the vibrations' alone.", "The supercells' electrons are smeared by 0.2 eV, which weakens any anomaly that comes from the Fermi surface.", "Wavevectors q are in the reciprocal axes of the conventional cell.", "The values leave out spin–orbit coupling."], "caution": "Some of these results are doubtful; see the notes after them.", "structure": {"cell": {"a": 7.036, "c": 12.838}, "sites": [["Hf", "4a", 0.1745, 0.1745, 0], ["Hf", "8b", 0.0007, 0.8533, 0.1235], ["Hf", "8b", 0.002, 0.6524, 0.7165], ["Si", "8b", 0.0484, 0.3016, 0.8132], ["Si", "8b", 0.1464, 0.7958, 0.9271]], "relaxed_in": "r²SCAN", "starting_structure": "a calculated one from the Materials Project"}, "values": {"conductivity_W_per_m_K": 4.3, "conductivity_by_axis_W_per_m_K": {"a": 4.6, "b": 4.6, "c": 3.6}, "isotopically_pure_conductivity_W_per_m_K": 4.3, "conductivity_in_100_nm_grains_W_per_m_K": 2.6, "conductivity_by_axis_within_one_100_nm_grain_W_per_m_K": {"a": 2.8, "b": 2.8, "c": 2.4}, "frequency_below_which_heat_is_carried_in_100_nm_grains_cm-1": {"50%": 60, "90%": 85}, "percent_of_heat_by_the_lowest_three_branches_in_100_nm_grains": 65, "lattice_thermal_diffusivity_mm2_per_s": 1.9, "isochoric_heat_capacity_MJ_per_m3_K": 2.28, "heat_carriers": {"median_free_path_nm": 63, "median_speed_km_per_s": 2.8, "median_lifetime_ps": 19, "percent_of_heat_capacity_that_carries_half_the_heat": 0.66}, "frequency_below_which_heat_is_carried_cm-1": {"50%": 52, "90%": 78}, "percent_of_heat_by_frequency_cm-1": {"0 to 40": 30, "40 to 50": 15, "50 to 60": 14, "60 to 70": 19, "70 to 80": 13, "80 to 90": 4, "over 90": 5}, "percent_of_heat_by_branch": {"1": 21, "2": 24, "3": 27, "4": 10, "5": 10, "6": 2, "7 to 108": 7}, "modes_that_carry_the_most_heat": [{"branch": 3, "at": "q = (1/7, 0, 0)", "equivalent_wavevectors": 4, "frequency_cm-1": 35, "speed_km_per_s": 5.0, "lifetime_ps": 52, "percent_of_heat": 8.9}, {"branch": 3, "at": "q = (1/7, 1/7, 0)", "equivalent_wavevectors": 4, "frequency_cm-1": 49, "speed_km_per_s": 4.6, "lifetime_ps": 31, "percent_of_heat": 4.2}, {"branch": 4, "at": "q = (1/7, 0, 1/3)", "equivalent_wavevectors": 8, "frequency_cm-1": 53, "speed_km_per_s": 3.7, "lifetime_ps": 19, "percent_of_heat": 3.8}, {"branch": 5, "at": "q = (1/7, 1/7, 1/3)", "equivalent_wavevectors": 8, "frequency_cm-1": 62, "speed_km_per_s": 4.0, "lifetime_ps": 17, "percent_of_heat": 3.5}, {"branch": 2, "at": "q = (1/7, 0, 1/3)", "equivalent_wavevectors": 8, "frequency_cm-1": 33, "speed_km_per_s": 2.9, "lifetime_ps": 23, "percent_of_heat": 2.9}, {"branch": 1, "at": "q = (1/7, 0, 1/3)", "equivalent_wavevectors": 8, "frequency_cm-1": 33, "speed_km_per_s": 2.9, "lifetime_ps": 22, "percent_of_heat": 2.8}, {"branch": 3, "at": "q = (0, 0, 1/3)", "equivalent_wavevectors": 2, "frequency_cm-1": 43, "speed_km_per_s": 4.7, "lifetime_ps": 25, "percent_of_heat": 2.8}, {"branch": 5, "at": "q = (2/7, 0, 1/3)", "equivalent_wavevectors": 8, "frequency_cm-1": 74, "speed_km_per_s": 3.3, "lifetime_ps": 23, "percent_of_heat": 2.8}], "heat_capacity_weighted_anharmonic_linewidth_percent_of_frequency": 1.5, "cubic_forces_at_classical_thermal_displacements_percent_of_harmonic": 17, "four_phonon_percent_of_heat_carrying_phonons_scattering": 10, "tunnelling_percent_of_conductivity": 5}, "ground_state": {"method": "r²SCAN", "program": "dft", "energy_above_hull_meV_per_atom": 6, "magnetic_order": "none"}, "notes_on_the_results": {"notes": ["Its phonons live so long that scattering by electrons, which is left out, may well dominate. So the conductivity may be several times too high, and fall too fast with temperature.", "The conductivity would be 12% higher without four-phonon scattering, and 1% higher in the relaxation-time approximation.", "Our own correction for the longest sound waves, which phono3py's mesh samples poorly, gives 16% of the conductivity.", "Tunnelling isn't calculated again for the mean values without four-phonon scattering, with one isotope of each element and in grains, but is held at 0.21 W/(m K).", "By the fitted force constants, the lowest optical mode at Γ is 64 cm⁻¹, moving the atoms mostly perpendicular to c, with 92% of its kinetic energy on Hf (52% on Hf2 and 25% on Hf3); and the lowest mode of the waves that double the cell, at Z, is 36 cm⁻¹, moving the atoms mostly perpendicular to c, with 90% of its kinetic energy on Hf (38% on Hf2 and 35% on Hf3) and 10% on Si. Under 40 cm⁻¹ the fit can be off by tens of cm⁻¹, and can hide a weak instability.", "A separate calculation of its harmonic spectrum, by frozen waves, found no imaginary mode at its own wavevectors.", "The remaining notes are on the crystal's structure and ground state.", "Learned potentials relaxed some other structures of this formula and put them higher, and DFT didn't calculate them, so one may still be lower."]}, "run_times": {"this_property": ["Drawing of randomly displaced supercells: 3 s on 4 vCPUs (Intel Xeon).", "r²SCAN single point, 44 runs: from 2.4 min (108 atoms, 12 k-points) to 11 min (180 atoms, 15 k-points) on 16 vCPUs (AMD EPYC), summing to 3.7 h.", "phono3py and FourPhonon, phonon Boltzmann transport with three-phonon scattering and randomly sampled four-phonon processes, after a fit of force constants to given forces (36 atoms, 147 three-phonon q-points): 4.6 min on 16 vCPUs (AMD EPYC).", "Together these used 61 vCPU-hours."]}}